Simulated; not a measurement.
{"formula": "MnGa2O4", "space_group": "I-4", "property": "lattice thermal conductivity", "of": {"temperature_K": 300}, "method": {"name": "the phonons' Boltzmann equation with three-phonon, four-phonon and isotope scattering but none by spins, and wave-like tunnelling between branches, on forces from r²SCAN+U", "program": "The DFT code, phono3py 4.13 and FourPhonon 1.3, with our own scripts for the force constants", "known_error": "In our test of r²SCAN near 300 K on 44 crystals that are bonded in three dimensions, it lay typically 13% above single crystals' measured values and 50% above polycrystals', and one in ten was off by a factor of 2. None of those was a metal or a magnet, or held hydrogen."}, "notes": ["The conductivity is a mean over directions, for the perfect lattice as it is at 0 K, whether or not that survives to this temperature.", "The force constants were fitted to the forces in 100 randomly displaced supercells, with Born charges found by perturbation theory with PBEsol+U, on the crystal as relaxed in that, with a U of 3.9 eV on Mn.", "The strongest bonds set the cubic forces' share, which says little of a loosely held atom.", "The carriers' medians are weighted by the heat that each mode carries, and that of the free path needn't be the product of the other two. These medians follow whichever modes still carry the heat, so more scattering can raise them.", "Branches are counted from the lowest at each wavevector.", "The phonons' mesh has 1,694 wavevectors, and a listed mode's share of the heat is that of all its equivalent wavevectors together. The modes nearest Γ also stand for the longer waves that the mesh misses, so their shares, and those of the lowest frequencies, depend on the mesh.", "Tunnelling between branches is in the conductivity, and is left out of the shares of the heat and of the medians.", "The grains' walls are taken to scatter every phonon. The values by axis within one grain include tunnelling.", "The crystal is taken as perfectly ordered, and any mixing of its elements on one kind of site, as in a solid solution, would usually lower the conductivity, and greatly if their masses differ widely.", "An element's sites are numbered in the order in which the structure lists them.", "The heat capacity and the diffusivity too are the vibrations' alone.", "Wavevectors q are in the reciprocal axes of the conventional cell.", "The remaining notes are on the crystal's structure and ground state.", "In our tests on oxides of divalent Mn or Ni, the gap in r²SCAN with a U was mostly too narrow, by up to 1.8 eV.", "r²SCAN+U can choose the wrong magnetic order, or give one to a crystal that really has none."], "structure": {"cell": {"a": 4.754, "c": 8.41}, "sites": [["Mn", "2a", 0, 0, 0], ["Ga", "2b", 0, 0, 0.5], ["Ga", "2c", 0, 0.5, 0.25], ["O", "8g", 0.1971, 0.2638, 0.3826]], "relaxed_in": "r²SCAN+U (U = 1.7 eV on Mn)", "starting_structure": "a calculated one from the Open Quantum Materials Database"}, "values": {"conductivity_W_per_m_K": 15, "conductivity_by_axis_W_per_m_K": {"a": 14, "b": 14, "c": 18}, "isotopically_pure_conductivity_W_per_m_K": 15, "conductivity_in_100_nm_grains_W_per_m_K": 8.4, "conductivity_by_axis_within_one_100_nm_grain_W_per_m_K": {"a": 7.5, "b": 7.5, "c": 10}, "frequency_below_which_heat_is_carried_in_100_nm_grains_cm-1": {"50%": 80, "90%": 173}, "percent_of_heat_by_the_lowest_three_branches_in_100_nm_grains": 78, "lattice_thermal_diffusivity_mm2_per_s": 6.6, "isochoric_heat_capacity_MJ_per_m3_K": 2.31, "heat_carriers": {"median_free_path_nm": 75, "median_speed_km_per_s": 2.9, "median_lifetime_ps": 22, "percent_of_heat_capacity_that_carries_half_the_heat": 1.5}, "frequency_below_which_heat_is_carried_cm-1": {"50%": 64, "90%": 140}, "percent_of_heat_by_frequency_cm-1": {"0 to 20": 7, "20 to 40": 19, "40 to 60": 21, "60 to 80": 20, "80 to 100": 13, "100 to 120": 6, "120 to 140": 4, "140 to 160": 3, "160 to 180": 2, "180 to 200": 1, "over 200": 4}, "percent_of_heat_by_branch": {"1": 26, "2": 37, "3": 23, "4": 4, "5": 2, "6": 2, "7 to 21": 5}, "modes_that_carry_the_most_heat": [{"branch": 2, "at": "q = (1/11, 0, 0)", "equivalent_wavevectors": 4, "frequency_cm-1": 21, "speed_km_per_s": 3.1, "lifetime_ps": 250, "percent_of_heat": 3.3}, {"branch": 3, "at": "q = (1/11, 0, 1/7)", "equivalent_wavevectors": 8, "frequency_cm-1": 48, "speed_km_per_s": 5.5, "lifetime_ps": 45, "percent_of_heat": 3.0}, {"branch": 2, "at": "q = (1/11, 0, 1/7)", "equivalent_wavevectors": 8, "frequency_cm-1": 30, "speed_km_per_s": 3.5, "lifetime_ps": 97, "percent_of_heat": 2.5}, {"branch": 1, "at": "q = (1/11, 0, 0)", "equivalent_wavevectors": 4, "frequency_cm-1": 17, "speed_km_per_s": 2.9, "lifetime_ps": 210, "percent_of_heat": 2.4}, {"branch": 3, "at": "q = (1/11, 1/11, 1/7)", "equivalent_wavevectors": 8, "frequency_cm-1": 64, "speed_km_per_s": 5.6, "lifetime_ps": 33, "percent_of_heat": 2.0}, {"branch": 3, "at": "q = (1/11, 0, 0)", "equivalent_wavevectors": 4, "frequency_cm-1": 33, "speed_km_per_s": 5.0, "lifetime_ps": 58, "percent_of_heat": 2.0}, {"branch": 2, "at": "q = (0, 0, 1/7)", "equivalent_wavevectors": 2, "frequency_cm-1": 18, "speed_km_per_s": 3.2, "lifetime_ps": 300, "percent_of_heat": 1.8}, {"branch": 1, "at": "q = (0, 0, 1/7)", "equivalent_wavevectors": 2, "frequency_cm-1": 18, "speed_km_per_s": 3.2, "lifetime_ps": 300, "percent_of_heat": 1.8}], "heat_capacity_weighted_anharmonic_linewidth_percent_of_frequency": 1.0, "cubic_forces_at_classical_thermal_displacements_percent_of_harmonic": 18, "four_phonon_percent_of_heat_carrying_phonons_scattering": 8, "tunnelling_percent_of_conductivity": 1}, "ground_state": {"method": "r²SCAN+U", "program": "dft", "energy_above_hull_meV_per_atom": 113, "magnetic_order": "antiferromagnetic"}, "notes_on_the_results": {"notes": ["The forces are those of the antiferromagnetic state that was calculated, at 0 K. Its spins then have less symmetry than the crystal, so the fit averages the force constants over their domains, and misses the harmonic forces by 0.5%. Heat that the spins carry is left out, and so is their scattering of phonons. That scattering would lower the lattice's part, above all where the spins are disordered. In our test at 300 K, MnF₂, MnO and MnTe, and NiO and Fe₂O₃ with a U, came out at 0.7 to 1.4 times their measured conductivities, but Cr₂O₃ at 3.4 times.", "The conductivity would be 9% higher without four-phonon scattering, and 2% lower in the relaxation-time approximation.", "Our own correction for the longest sound waves, which phono3py's mesh samples poorly, gives 10% of the conductivity.", "By the fitted force constants, the lowest optical mode at Γ is 149 cm⁻¹, moving the atoms mostly along c, with 67% of its kinetic energy on Mn and 28% on Ga (28% on Ga1); and the lowest mode of the waves that double the cell, at q = (1/2, 0, 1/2), is 49 cm⁻¹, with 51% of its kinetic energy on Ga (30% on Ga2 and 21% on Ga1), 31% on Mn and 18% on O. A mode can be low because its atoms are heavy, so these shares needn't show which atom is held most loosely.", "A separate calculation of its harmonic spectrum, by frozen waves, found no imaginary mode at its own wavevectors.", "The remaining notes are on the crystal's structure and ground state.", "The crystal lies 113 meV per atom above another structure of this formula, one built by analogy with a form of CoGa₂O₄, in space group Fd-3m."]}, "run_times": {"this_property": ["Drawing of randomly displaced supercells: 1 s on 4 vCPUs (AMD EPYC).", "r²SCAN+U single point, 104 runs (spin-polarised): from 8 s (42 atoms, 2×2×2 k-mesh) to 93 s (70 atoms, 18 k-points) on 16 vCPUs, summing to 56 min.", "PBEsol+U single point (14 atoms, 60 k-points, spin-polarised): 21 s on 4 vCPUs (Intel Xeon).", "PBEsol+U single point (14 atoms, 224 k-points, spin-polarised): 25 s on 16 vCPUs (Intel Xeon).", "PBEsol+U relaxation (14 atoms, 60 k-points, spin-polarised, 4 steps): 14 s on 16 vCPUs (Intel Xeon).", "PBEsol+U single point with band energies, 2 runs (14 atoms, 224 k-points, spin-polarised): 37 s (bands at 7 k-points) and 51 s (bands at 229 k-points) on 16 vCPUs (Intel Xeon).", "PBEsol+U DFPT permittivity and Born charges with their ground state (14 atoms, 90 k-points, further k-points of its own for the field's response, spin-polarised): 85 s on 16 vCPUs (Intel Xeon).", "phono3py and FourPhonon, phonon Boltzmann transport with three-phonon scattering and randomly sampled four-phonon processes, after a fit of force constants to given forces (7 atoms, 1,694 three-phonon q-points): 4.0 min on 16 vCPUs (AMD EPYC).", "Together these used 17 vCPU-hours."]}}